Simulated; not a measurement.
{"formula": "NaTlAgCl3", "space_group": "P2_1/m", "property": "spin–orbit splittings at the band edges", "method": {"name": "r²SCAN with spin–orbit coupling", "program": "dft", "known_error": "In our tests on 11 semiconductors with no atom heavier than tellurium, r²SCAN's split-off energies were typically 5% under the measured ones (in Carrier and Wei, arXiv:cond-mat/0403409), while its gaps are usually too narrow, and its spin splittings have had only one test against measurement (Sakano et al., arXiv:1205.3005)."}, "notes": ["The bands, and so the gap, were made self-consistent with spin–orbit coupling, with no atom moved.", "The crystal has an inversion, which with time reversal keeps every level twofold, so no band's spins are split.", "Coordinates of k are in the reciprocal axes of the conventional cell.", "The remaining notes are on the crystal's structure and ground state.", "r²SCAN+rVV10 puts Cu's and Ag's filled d levels too high, so such a compound's gap is typically 1 to 2 eV too narrow, and can close."], "values": {"r²SCAN_gap_without_the_coupling_eV": 2.75, "r²SCAN_gap_with_the_coupling_eV": 2.69, "valence_top_at": "near k = (0.17, 0, −0.5)", "conduction_bottom_at": "zone-boundary point k = (0.5, 0, −0.5)", "valence_spin_splitting_meV": 0, "valence_spin_splitting_coefficient_α_eV_Å": 0, "conduction_spin_splitting_meV": 0, "conduction_spin_splitting_coefficient_α_eV_Å": 0}, "structure": {"cell": {"a": 8.182, "b": 4.175, "c": 9.247, "beta": 103.58}, "sites": [["Na", "2e", 0.1609, 0.25, 0.1369], ["Tl", "2e", 0.7058, 0.25, 0.2333], ["Ag", "2e", 0.5808, 0.25, 0.5994], ["Cl", "2e", 0.0528, 0.25, 0.8358], ["Cl", "2e", 0.2541, 0.25, 0.4599], ["Cl", "2e", 0.6112, 0.25, 0.8792]], "relaxed_in": "r²SCAN+rVV10", "starting_structure": "a calculated one from the Alexandria database"}, "ground_state": {"method": "r²SCAN+rVV10", "program": "dft", "energy_above_hull_meV_per_atom": 50, "magnetic_order": "none"}, "notes_on_the_results": {"notes": ["Without the coupling, neither edge is a threefold level that lies clear of the other bands, so no split-off energy is given."]}, "run_times": {"this_property": ["r²SCAN single point, 2 runs (12 atoms): 12 s (36 k-points) and 28 s (140 k-points) on 4 vCPUs (Intel Xeon).", "r²SCAN single point with band energies (12 atoms, 36 k-points, bands at 92 k-points): 10 s on 16 vCPUs (Intel Xeon).", "r²SCAN single point with band energies (12 atoms, 36 k-points, bands at 35 k-points): 22 s on 4 vCPUs (Intel Xeon).", "r²SCAN+SOC single point with band energies (12 atoms, 36 k-points, with a search for the band edges over many further k-points): 16 s on 16 vCPUs (Intel Xeon).", "Together these used 11 vCPU-minutes."]}}